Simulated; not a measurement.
{"formula": "SrCaAu2Ge2", "space_group": "P-3m1", "property": "magnetic ground state among collinear orders", "method": {"name": "r²SCAN", "program": "dft", "known_error": "On metals with no moment on V to Ni or in an f shell in our tests, it told rightly whether a magnet has a net moment or is an antiferromagnet in 4 of 7, gave moments to 7 of 18 that have no magnetic order, and made weak magnets' moments several times too large. Its competing phases and elements may have used any of our builds. Put on one zero, their energies agreed within 0.13 meV per atom in nine of ten, but about one magnetic run in fifty ended in another state."}, "notes": ["The moments are spins alone, and a site's is that within a sphere whose radius is about 0.4 of its atom's shortest bond.", "The values with spin–orbit coupling rest on a further run, with no atom moved and the spins started along c. All the others leave it out.", "r²SCAN can give a metal moments that are too large, or that the real one lacks, and can choose the wrong order."], "caution": "Some of these results are doubtful; see the notes after them.", "structure": {"cell": {"a": 4.419, "c": 8.432}, "sites": [["Sr", "1a", 0, 0, 0], ["Ca", "1b", 0, 0, 0.5], ["Au", "2d", "1/3", "2/3", 0.2685], ["Ge", "2d", "1/3", "2/3", 0.737]], "relaxed_in": "r²SCAN", "starting_structure": "a calculated one from the Alexandria database"}, "values": {"magnetic_order": "ferromagnetic", "kind_of_order_is_decided_in_this_method": false, "net_moment_μB_per_formula_unit": 0.95, "magnetisation_T": 0.078, "site_moments_μB": {"Sr": 0.05, "Ca": 0.04, "Au": 0.06, "Ge": 0.14}, "spin_polarisation_at_fermi_level_percent": -24, "with_spin_orbit": {"sizes_of_spin_moments_μB": {"Ge": 0.14}, "net_spin_moment_μB_per_formula_unit": 0.97}, "without_it_on_the_same_k_points": {"sizes_of_spin_moments_μB": {"Ge": 0.15}, "net_spin_moment_μB_per_formula_unit": 1.11}, "list_of_orders": [{"order": "parallel spins", "energy_meV_per_magnetic_atom": 0}, {"order": "no moments", "energy_meV_per_magnetic_atom": 30}]}, "ground_state": {"method": "r²SCAN", "program": "dft", "energy_above_hull_meV_per_atom": 41}, "notes_on_the_results": {"notes": ["A rougher run with slight opposed spins ended close enough in energy to parallel spins that those may not be the lowest, so the kind of order isn't decided.", "By their coarse meshes of k-points, the list's energies can be several meV off.", "The polarisation is averaged over about 0.1 eV, and is negative since it favours the minority spin.", "Another structure of this formula, one from our own calculations in space group P-6m2, lies 38 meV per atom below the crystal.", "This is the lowest state found from seven collinear starts. The list's distances and energies, per Ge, are from rougher runs with fewer k-points, on the structure relaxed from parallel spins. With the two compared states relaxed and with the full k-points, the best other state lies 16.7 meV per Ge higher. Most of the moment lies outside the spheres of the atoms that count as magnetic, so these energies aren't couplings between those atoms' spins. One rougher run, whose opposed spins are slight within the atomic spheres, ended 6.8 meV per Ge above parallel spins, and isn't counted among the other states. So parallel spins may lead by less or not at all."]}}